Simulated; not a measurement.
{"formula": "C4H4Li2O6", "space_group": "Cc", "property": "Bader charges", "method": {"name": "r²SCAN+rVV10, with Bader's analysis of the density", "program": "our DFT code", "known_error": "In our tests on over 100 crystals, our DFT code's and VASP's mean charges of an element differed by 0.01 e in the median, and by about 0.3 e at most, in perchlorates, where our DFT code's match a calculation with all the electrons."}, "notes": ["Sites are numbered by element in the order of the structure's list, and are given only where an element's atoms differ by 0.05 e or more.", "A Bader charge is not an oxidation state: in a salt it's usually smaller, and in an alloy it also counts how the atoms share the space.", "Our own script averages the atoms' charges, and gives any maximum of the density on a bond between two like atoms of a non-metal or metalloid to those atoms.", "The remaining notes are on the crystal's structure and ground state.", "The gap in r²SCAN+rVV10 is typically 20 to 30% too narrow, by our tests."], "structure": {"cell": {"a": 9.644, "b": 5.346, "c": 11.136, "beta": 93.75}, "sites": [["Li", "4a", 0, 0.0352, 0], ["Li", "4a", 0.2178, 0.4008, 0.1416], ["H", "4a", 0.1855, 0.084, 0.7068], ["H", "4a", 0.2454, 0.278, 0.4254], ["H", "4a", 0.3162, 0.1074, 0.9201], ["H", "4a", 0.4119, 0.1742, 0.724], ["C", "4a", 0.0331, 0.4762, 0.4408], ["C", "4a", 0.379, 0.0145, 0.2484], ["C", "4a", 0.3874, 0.0341, 0.3875], ["C", "4a", 0.4773, 0.2034, 0.1978], ["O", "4a", 0.0771, 0.2564, 0.4284], ["O", "4a", 0.1003, 0.3506, 0.9946], ["O", "4a", 0.1056, 0.341, 0.7152], ["O", "4a", 0.2436, 0.0694, 0.2016], ["O", "4a", 0.3484, 0.2757, 0.4234], ["O", "4a", 0.4257, 0.392, 0.1439]], "relaxed_in": "r²SCAN+rVV10", "starting_structure": "a measured one from the Crystallography Open Database"}, "values": {"mean_charges_e": {"Li": 0.91, "H": 0.36, "C": 1.13, "O": -1.3}, "charges_of_unlike_sites_e": {"H1": 0.65, "H2": 0.65, "H3": 0.07, "H4": 0.08, "C1": 1.74, "C2": 0.53, "C3": 0.52, "C4": 1.73, "O1": -1.32, "O2": -1.34, "O3": -1.31, "O4": -1.25, "O5": -1.24, "O6": -1.33}, "mean_basin_volumes_Å3": {"Li": 3.2, "H": 3.9, "C": 5.4, "O": 16.6}}, "ground_state": {"method": "r²SCAN+rVV10", "program": "our DFT code", "energy_above_hull_meV_per_atom": 128, "magnetic_order": "none"}, "run_times": {"this_property": ["Our DFT code, r²SCAN+rVV10 single point with Bader charges (32 atoms, 144 k-points): 24 s on 16 vCPUs (AMD EPYC)."]}}